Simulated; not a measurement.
{"subject": "A step of wet etching: the Si–Si bond of SiH₃–SiH₃, attacked in water by water, helped by H₃PO₄, with 3 further water molecules", "context": "The cluster is a free molecule that stands for one site of silicon, with no lattice to hold it. The etchant is met in hot phosphoric acid. Clusters and etchants are crossed systematically, so this needn't be a workable etch, and one step's rate isn't a film's etch rate.", "cluster_smiles": "[SiH3:1][SiH3:2]", "etchant_smiles": "[OH2:3].OP(O)(O)=O", "numbered_atoms": "1 is the centre, 2 leaves it, and 3 or an atom like it attacks. Protons on N, O, S and halogens are free to move, so the names are of the starting forms.", "total_charge": 0, "method": {"search": "A learned potential (OrbMol-v2), with a correction for the solvent that we fitted to DFT, searched at random for the complexes, intermediates and saddles, with protons passing directly or by way of the other molecules. It kept only paths on which the named etchant breaks the named bond, though a water may bind the centre too, and which leave the cluster's other bonds whole. So an attack by another of the molecules, on another bond or on a capping group may be faster. Most of that search ran on a quicker network that we taught to copy the potential, which then refined the lowest. All structures are closed shells, so no path by way of radicals, or of the solid's own electrons and holes, was searched.", "structures_and_vibrations": "B3LYP-D4 in PySCF, in a C-PCM continuum of water with SMD's radii (but at least 2 Å for metals), then converged the lowest candidates, followed each saddle downhill to both its ends by relaxations in short steps, and gave the vibrations, by differences of its forces. Its basis is def2-SVP on H to F, and def2-TZVP on heavier atoms without the main groups' f functions, with diffuse functions on N, chalcogens and halogens. Every structure, vibration and energy here is from DFT or beyond. ", "energies": "Final energies are single points by PySCF, in the def2-TZVPD basis with density fitting, in SMD's continuum of water at 25 °C, with SMD18's radii for Br and I and at least 2 Å for each metal. Elements past Kr have def2's scalar-relativistic core potentials, and there is no other relativity, no spin–orbit coupling and no counterpoise correction. The second continuum is C-PCM, with 1.2 times the van der Waals radii (1.32 Å for H, and at least 2.4 Å for metals) and no surface tensions. The values in a vacuum are on the same structures. There most ions with two or more negative charges don't bind their last electrons, which only the basis holds in. CCSD(T) is a composite estimate of its basis limit in a vacuum, with ωB97M-V's solvation energy added: Hartree–Fock in quadruple zeta, MP2's correlation extrapolated from triple and quadruple zeta (both by PySCF), and Psi4's DLPNO-CCSD(T) less its local MP2 in triple zeta, with its normal cut-offs, but for a tight one on pairs and looser ones on triples. The bases are jun-cc-pV(n+d)Z for H, B to F and Al to Cl, cc-pwCVnZ for the d block, and aug-cc-pwCVnZ less its highest diffuse shell for the heavier p block, with core potentials from Cu on. The d block's outer cores and the heavier p block's d shells are correlated, and other cores are frozen. On 14 small reactions of ours, the local approximation was 0.014 eV (0.6% of their mean size) from canonical CCSD(T) on average, and at most 0.04 eV (3%), and bound every complex a little too weakly.", "charges_and_bond_orders": "Charges, Wiberg's bond orders (both in intrinsic atomic orbitals) and frontier levels are ωB97M-V's in SMD. Atoms are numbered by their lines in that point's own structure, and angles are in degrees.", "free_energies": "A free energy adds to each method's energy the zero-point and thermal terms of a rigid rotor and harmonic oscillator, with Grimme's free-rotor entropy for soft modes, at 1 mol/L. Each state is the lowest arrangement that was found for it, with no symmetry number or entropy of conformers, so values are for one bond. Changes of conformer and of hydrogen bonds, the moves of protons away from an intermediate's centre or within the reactants' and products' complexes, and a metal's uptake of water are all taken to be fast.", "barriers_and_rates": "The barrier is the largest rise in free energy along the path, from the separate reactants, their complex, or any intermediate that is reached before that rise's top. B3LYP-D4, with estimated thermal terms, judges which minima off the path are so reached. But where such a minimum seemed deep enough to raise the barrier, and its way in lay within about 30 kJ/mol of that top, ωB97M-V at 25 °C settles it for all methods. Every method's barrier is along the path that is lowest by ωB97M-V, which needn't be its own lowest. Rates are Eyring's, with no tunnelling or recrossing. The continuum is that of pure water at 25 °C at every temperature, which is a rough stand-in for a hot or concentrated bath, and its own entropy is counted in the energy. Bringing molecules together costs a gas's entropy here, so a barrier from the separate reactants probably grows too fast with temperature, by roughly 15 kJ/mol in 100 K, and these rates give no reliable activation energy."}, "known_errors": "These calculations missed their check against measurements, in every method. On 31 measured rates of molecules in water, ωB97M-V's barriers are 13 kJ/mol (17%) off on average, which is over a hundredfold in rate. It orders 49 of 53 clearly different pairs of molecules' rates rightly, but its differences are about as far off as the measured ones are large. Against 19 etch rates of Si, Ge and their compounds, each taken as one site's barrier, it's 27 kJ/mol (30%) off, and orders only 16 of 21 clear pairs rightly, so it doesn't predict selectivities. Its 22 activation energies are 30 kJ/mol (51%) too low on average. No molecule tested an oxidation, fluoride's attack on Si, or any bond of Si or Ge but Si–O, and nothing tested HfO₂, ZrO₂, a low-k film or any III–V compound but AlN. For Si–Si and Si–H bonds, ωB97M-V's barriers are 4 kJ/mol (5%) off on average against five etch rates of silicon, in baths with no oxidant. Water's own path also runs in such a bath, so a barrier above water's doesn't mean that this etchant slows the step. In our own tests, three new searches in place of the one, with an earlier and less thorough way of following them up, moved 102 barriers by 4 kJ/mol (6%) on average, 13 of them by over 10, and by at most 26. Converging and vibrating the structures again in a triple-zeta basis on every atom moved 21 smaller cases' barriers by 1.2 kJ/mol (1.4%) on average, and by at most 4. The forces leave out the grid's response. Adding it, on a finer grid, moved 34 structures' free energies by 0.3 kJ/mol on average (0.4% of a typical barrier), and by at most 3.", "separate_reactants": {"about": "The zero of every level is the cluster alone at 1 mol/L, and the etchant together with its waters at 1 mol/L, each in the continuum.", "cluster": {"centre": "Si1", "centre's_charge": 0.39, "centre's_neighbours": [{"atoms": "Si1–Si2", "group": "SiH₃, which leaves", "length_ang": 2.348, "bond_order": 1.01, "charge": 0.39}, {"atoms": "Si1–H3", "group": "H", "length_ang": 1.487, "bond_order": 0.96, "charge": -0.13, "angle_from_the_leaving_atom": 110}, {"atoms": "Si1–H4", "group": "H", "length_ang": 1.487, "bond_order": 0.96, "charge": -0.13, "angle_from_the_leaving_atom": 110}, {"atoms": "Si1–H5", "group": "H", "length_ang": 1.487, "bond_order": 0.96, "charge": -0.13, "angle_from_the_leaving_atom": 110}], "highest_filled_eV": -10.248, "lowest_empty_eV": 1.155}, "etchant_with_its_waters": {"molecules": "H₃PO₄ + 4 H₂O", "highest_filled_eV": -11.133}}, "mechanism": "direct: no adduct of the new group was found to lie on the path", "lowest_path_found": [{"point": "the reactants' complex", "molecules": "H₃PO₄ + Si₂H₆ + 4 H₂O", "free_energy_at_25_C_kJ_per_mol": {"ωB97M-V": 27.7, "PBE0-D3(BJ)": 25.8, "r²SCAN-D4": 27.3, "LC-ωPBE-D3(BJ)": 24.7, "ωB97M-V in C-PCM": 34.3}, "energy_without_thermal_terms_by_ωB97M-V_kJ_per_mol": -20.8, "centre": "Si1", "centre's_charge": 0.38, "centre's_neighbours": [{"atoms": "Si1–Si2", "group": "SiH₃, which leaves", "length_ang": 2.347, "bond_order": 1.01, "charge": 0.38}, {"atoms": "Si1–H12", "group": "H", "length_ang": 1.484, "bond_order": 0.96, "charge": -0.13, "angle_from_the_leaving_atom": 111}, {"atoms": "Si1–H13", "group": "H", "length_ang": 1.488, "bond_order": 0.96, "charge": -0.13, "angle_from_the_leaving_atom": 109}, {"atoms": "Si1–H14", "group": "H", "length_ang": 1.485, "bond_order": 0.96, "charge": -0.13, "angle_from_the_leaving_atom": 111}]}, {"point": "saddle 1", "what": "Between the two ends of its descents, Si1–O9 forms, Si1–Si2 breaks and H23 moves from O9 to O8.", "unstable_mode_per_cm": "79i", "that_mode_mostly_changes": ["Si1–Si2"], "free_energy_at_25_C_kJ_per_mol": {"ωB97M-V": 143.2, "PBE0-D3(BJ)": 138.1, "r²SCAN-D4": 138.4, "LC-ωPBE-D3(BJ)": 153.6, "ωB97M-V in C-PCM": 151.4}, "energy_without_thermal_terms_by_ωB97M-V_kJ_per_mol": 88.3, "centre": "Si1", "centre's_charge": 0.86, "centre's_neighbours": [{"atoms": "Si1–Si2", "group": "SiH₃, which leaves", "length_ang": 2.943, "bond_order": 0.4, "charge": -0.13}, {"atoms": "Si1–O9", "group": "OH", "length_ang": 1.747, "bond_order": 0.56, "charge": -0.86, "hydrogen_bonds_accepted": 1, "angle_from_the_leaving_atom": 170}, {"atoms": "Si1–H12", "group": "H", "length_ang": 1.468, "bond_order": 0.91, "charge": -0.18, "angle_from_the_leaving_atom": 87}, {"atoms": "Si1–H13", "group": "H", "length_ang": 1.477, "bond_order": 0.92, "charge": -0.17, "angle_from_the_leaving_atom": 85}, {"atoms": "Si1–H14", "group": "H", "length_ang": 1.48, "bond_order": 0.89, "charge": -0.18, "angle_from_the_leaving_atom": 69}], "other_changing_bonds": [{"atoms": "O8–H23", "length_ang": 1.04, "bond_order": 0.63}, {"atoms": "O9–H23", "length_ang": 1.489, "bond_order": 0.2}]}, {"point": "intermediate 1", "what": "an intermediate with the bond broken and a new group on the centre", "molecules": "H₃PO₄ + SiH₄O + SiH₃⁻ + H₃O⁺ + 2 H₂O", "free_energy_at_25_C_kJ_per_mol": {"ωB97M-V": 127.1, "PBE0-D3(BJ)": 121.8, "r²SCAN-D4": 118.2, "LC-ωPBE-D3(BJ)": 139.0, "ωB97M-V in C-PCM": 133.2}, "energy_without_thermal_terms_by_ωB97M-V_kJ_per_mol": 90.9, "centre": "Si1", "centre's_charge": 1.01, "centre's_neighbours": [{"atoms": "Si1–Si2", "group": "SiH₃, which leaves", "length_ang": 4.273, "bond_order": 0, "charge": -0.18}, {"atoms": "Si1–O10", "group": "OH", "length_ang": 1.67, "bond_order": 0.72, "charge": -0.87, "hydrogen_bonds_accepted": 2, "angle_from_the_leaving_atom": 40}, {"atoms": "Si1–H12", "group": "H", "length_ang": 1.483, "bond_order": 0.92, "charge": -0.17, "angle_from_the_leaving_atom": 89}, {"atoms": "Si1–H13", "group": "H", "length_ang": 1.48, "bond_order": 0.94, "charge": -0.16, "angle_from_the_leaving_atom": 146}, {"atoms": "Si1–H14", "group": "H", "length_ang": 1.483, "bond_order": 0.92, "charge": -0.18, "angle_from_the_leaving_atom": 87}]}, {"point": "saddle 2", "what": "Between the two ends of its descents, H21 moves from O6 to O10, H25 moves from O10 to Si2 and H27 moves from O11 to O4.", "unstable_mode_per_cm": "210i", "that_mode_mostly_changes": ["O10–H21"], "free_energy_at_25_C_kJ_per_mol": {"ωB97M-V": 137.1, "PBE0-D3(BJ)": 133.5, "r²SCAN-D4": 128.8, "LC-ωPBE-D3(BJ)": 150.6, "ωB97M-V in C-PCM": 143.0}, "energy_without_thermal_terms_by_ωB97M-V_kJ_per_mol": 96.4, "centre": "Si1", "centre's_charge": 1.02, "centre's_neighbours": [{"atoms": "Si1–Si2", "group": "SiH₃, which leaves", "length_ang": 4.319, "bond_order": 0, "charge": -0.21}, {"atoms": "Si1–O10", "group": "OH", "length_ang": 1.659, "bond_order": 0.74, "charge": -0.9, "hydrogen_bonds_accepted": 1, "angle_from_the_leaving_atom": 40}, {"atoms": "Si1–H12", "group": "H", "length_ang": 1.485, "bond_order": 0.91, "charge": -0.18, "angle_from_the_leaving_atom": 83}, {"atoms": "Si1–H13", "group": "H", "length_ang": 1.481, "bond_order": 0.93, "charge": -0.17, "angle_from_the_leaving_atom": 145}, {"atoms": "Si1–H14", "group": "H", "length_ang": 1.485, "bond_order": 0.91, "charge": -0.19, "angle_from_the_leaving_atom": 96}], "other_changing_bonds": [{"atoms": "O4–H27", "length_ang": 1.502, "bond_order": 0.2}, {"atoms": "O10–H21", "length_ang": 2.295, "bond_order": 0}, {"atoms": "O10–H25", "length_ang": 1.034, "bond_order": 0.64}, {"atoms": "O11–H27", "length_ang": 1.034, "bond_order": 0.63}]}, {"point": "the products' complex", "molecules": "H₃PO₄ + SiH₄O + SiH₄ + 3 H₂O", "free_energy_at_25_C_kJ_per_mol": {"ωB97M-V": -50.8, "PBE0-D3(BJ)": -32.0, "r²SCAN-D4": -42.6, "LC-ωPBE-D3(BJ)": -40.2, "ωB97M-V in C-PCM": -49.0}, "energy_without_thermal_terms_by_ωB97M-V_kJ_per_mol": -90.7, "centre": "Si1", "centre's_charge": 1.04, "centre's_neighbours": [{"atoms": "Si1–Si2", "group": "SiH₄, which leaves", "length_ang": 4.232, "bond_order": 0, "charge": 0.56}, {"atoms": "Si1–O10", "group": "OH", "length_ang": 1.654, "bond_order": 0.76, "charge": -0.91, "hydrogen_bonds_accepted": 1}, {"atoms": "Si1–H12", "group": "H", "length_ang": 1.485, "bond_order": 0.9, "charge": -0.19}, {"atoms": "Si1–H13", "group": "H", "length_ang": 1.485, "bond_order": 0.91, "charge": -0.18}, {"atoms": "Si1–H14", "group": "H", "length_ang": 1.481, "bond_order": 0.93, "charge": -0.17}]}], "barrier": {"at_25_C_kJ_per_mol": {"ωB97M-V": 143.2, "PBE0-D3(BJ)": 138.1, "r²SCAN-D4": 138.4, "LC-ωPBE-D3(BJ)": 153.6, "ωB97M-V in C-PCM": 151.4}, "range_over_the_methods_kJ_per_mol": 15.5, "that_range_as_percent_of_ωB97M-V's_barrier": 11, "by_ωB97M-V_it_runs": "from the separate reactants to saddle 1", "its_parts_by_ωB97M-V_kJ_per_mol": {"energy_in_a_vacuum": 79.4, "the_continuum": 8.9, "zero_point_energy": 3.5, "thermal_enthalpy": -2.6, "minus_T_times_entropy": 54.0}, "the_same_rise_by_the_structures'_B3LYP-D4_kJ_per_mol": 158.3}, "rates": [{"celsius": 25, "barrier_by_ωB97M-V_kJ_per_mol": 143.2, "log10_of_the_rate_per_second_with_1_mol_per_L_of_etchant": {"ωB97M-V": -12.3, "PBE0-D3(BJ)": -11.4, "r²SCAN-D4": -11.5, "LC-ωPBE-D3(BJ)": -14.1, "ωB97M-V in C-PCM": -13.7}, "log10_of_the_dilute_rate_constant_from_the_separate_reactants_by_ωB97M-V_L_per_mol_s": -12.3}, {"celsius": 80, "barrier_by_ωB97M-V_kJ_per_mol": 153.3, "log10_of_the_rate_per_second_with_1_mol_per_L_of_etchant": {"ωB97M-V": -9.8, "PBE0-D3(BJ)": -9.1, "r²SCAN-D4": -9.1, "LC-ωPBE-D3(BJ)": -11.4, "ωB97M-V in C-PCM": -11.0}}, {"celsius": 160, "barrier_by_ωB97M-V_kJ_per_mol": 168.2, "log10_of_the_rate_per_second_with_1_mol_per_L_of_etchant": {"ωB97M-V": -7.3, "PBE0-D3(BJ)": -6.7, "r²SCAN-D4": -6.8, "LC-ωPBE-D3(BJ)": -8.6, "ωB97M-V in C-PCM": -8.3}}], "net_reaction": {"about": "That bond's reaction with the neutral reagent, between separate molecules in the continuum with no explicit water, each at 1 mol/L but for water, which is pure. Against eight measured equilibria, ωB97M-V's net reactions are 28 kJ/mol (109%) too favourable for the four in which HF replaces a borate's OH, and 6 (47%) off on average for the rest.", "smiles": "O + [SiH3][SiH3] >> O[SiH3] + [SiH4]", "free_energy_at_25_C_kJ_per_mol": {"ωB97M-V": -83.8, "PBE0-D3(BJ)": -62.8, "r²SCAN-D4": -75.6, "LC-ωPBE-D3(BJ)": -70.0, "CCSD(T)": -78.4, "ωB97M-V in C-PCM": -87.9}, "energy_without_thermal_terms_by_ωB97M-V_kJ_per_mol": -70.2}, "other_saddles_or_held_points": {"about": "These are the structures' own B3LYP-D4 energies, with no thermal terms, above the reactants' complex. None is on the paths above.", "list": [{"between": ["the reactants' complex", "an adduct"], "is_a_saddle": true, "energy_kJ_per_mol": 123.1, "changing_bonds_ang": ["Si–O 1.83", "O–H 1.25", "O–H 1.17"]}, {"between": ["the reactants' complex", "the products' complex"], "is_a_saddle": true, "energy_kJ_per_mol": 127.7, "changing_bonds_ang": ["Si–Si 2.94", "Si–H 2.32", "O–H 1.52", "O–H 1.03"]}, {"between": ["intermediate 1", "an adduct"], "is_a_saddle": true, "energy_kJ_per_mol": 142.3, "changing_bonds_ang": ["Si–Si 2.69"]}]}, "starts_in_the_search": 9249, "series": ["Si–SiH₃, with H or SiH₃ on the centre, in which what changes is the number of SiH₃ groups on the centre", "Si–SiH₃, with H or OH on the centre, in which what changes is the number of OH groups on the centre", "Si–SiH₃, with H or F on the centre, in which what changes is the number of F groups on the centre", "MH₃–M′H₃, in which what changes is the elements M and M′", "Si–SiH₃, with H or NH₂ on the centre, in which what changes is the number of NH₂ groups on the centre", "SiH₃–SiH₃ with each etchant"], "structures_ang": {"the separate cluster": ["Si 0.959 0.636 -0.232", "Si -0.959 -0.636 0.233", "H 0.786 1.385 -1.506", "H 1.211 1.614 0.860", "H 2.148 -0.247 -0.360", "H -1.225 -1.594 -0.873", "H -0.777 -1.407 1.492", "H -2.143 0.249 0.387"], "the reactants' complex": ["Si 1.620 1.235 1.898", "Si 1.899 -1.038 2.414", "O -3.397 1.869 -1.884", "O -1.347 0.064 0.521", "P -1.353 -0.802 -0.798", "O -1.119 -2.229 -0.465", "O -0.314 -0.164 -1.787", "O -2.738 -0.604 -1.506", "O 2.128 -0.954 -1.650", "O 1.333 -3.381 -0.768", "O -1.637 2.672 0.103", "H 1.503 1.448 0.434", "H 2.806 1.992 2.383", "H 0.414 1.786 2.567", "H 2.201 -1.189 3.863", "H 3.037 -1.604 1.641", "H 0.679 -1.824 2.104", "H -2.795 2.311 -1.243", "H -3.134 2.202 -2.757", "H -1.437 1.054 0.394", "H 1.657 -3.682 0.094", "H 0.669 -0.433 -1.680", "H -3.013 0.361 -1.700", "H 2.693 -0.483 -1.020", "H 2.000 -1.865 -1.275", "H 0.425 -3.027 -0.597", "H -0.803 3.106 -0.142", "H -1.978 3.180 0.857"], "saddle 1": ["Si 2.062 -0.305 0.168", "Si 0.939 -2.941 -0.499", "O 0.001 -0.711 -2.881", "O -1.337 3.662 1.914", "P -0.607 2.542 1.065", "O -0.754 1.188 1.844", "O -1.115 2.474 -0.336", "O 0.867 2.993 1.239", "O 2.615 1.210 0.842", "O -1.880 0.362 -1.522", "O -1.864 -0.949 0.745", "H 0.950 0.277 -0.594", "H 3.238 -0.769 -0.596", "H 1.760 -1.082 1.391", "H 0.476 -3.972 -1.519", "H -0.232 -3.083 0.476", "H 1.944 -3.788 0.257", "H 0.472 -1.266 -2.208", "H -0.326 -1.340 -3.544", "H -2.304 3.691 1.806", "H -1.210 0.406 1.408", "H -1.544 1.243 -1.112", "H 1.603 2.273 1.090", "H 3.289 1.173 1.539", "H -1.979 -0.243 -0.722", "H -1.131 -0.047 -2.104", "H -2.680 -1.281 1.155", "H -1.251 -1.715 0.697"], "intermediate 1": ["Si -3.237 -0.032 -0.102", "Si -0.183 2.476 1.523", "O -0.685 -1.665 2.506", "O 2.432 -0.979 -2.193", "P 1.646 -0.375 -1.000", "O 0.272 -1.127 -0.986", "O 1.368 1.131 -1.406", "O 2.427 -0.488 0.266", "O 1.504 -0.442 2.610", "O -1.665 -0.124 0.453", "O 1.281 -1.176 -4.476", "H -4.143 0.385 0.996", "H -3.597 -1.387 -0.576", "H -3.339 0.940 -1.217", "H -0.602 3.870 1.940", "H 0.924 2.888 0.543", "H 0.759 2.179 2.695", "H -1.144 -1.210 1.758", "H 1.894 -0.470 1.647", "H 1.951 -1.043 -3.096", "H -0.476 -0.730 -0.429", "H 1.134 1.741 -0.667", "H 1.266 0.498 2.783", "H 0.598 -0.983 2.592", "H -1.254 0.773 0.824", "H -0.568 -2.587 2.223", "H 0.945 -0.316 -4.779", "H 0.496 -1.746 -4.428"], "saddle 2": ["Si -3.259 0.102 1.225", "Si -0.541 3.404 0.621", "O 0.481 -1.136 1.536", "O 2.163 -0.460 -2.314", "P 1.527 0.483 -1.357", "O -0.039 0.271 -1.394", "O 1.871 1.953 -1.796", "O 1.983 0.372 0.128", "O 0.293 -3.265 -0.135", "O -1.638 0.441 1.310", "O 1.941 -2.961 -1.964", "H -3.834 0.594 -0.053", "H -3.389 -1.371 1.301", "H -4.000 0.725 2.351", "H 0.652 3.674 -0.308", "H 0.006 4.169 1.815", "H -1.443 4.489 0.056", "H 0.725 -1.294 2.461", "H -0.355 -0.588 1.543", "H 2.797 -3.327 -1.676", "H -0.545 0.727 -0.688", "H 1.462 2.659 -1.235", "H -0.608 -3.269 -0.496", "H 1.442 -0.259 0.734", "H -1.315 1.404 1.117", "H 0.326 -2.504 0.503", "H 2.064 -1.946 -2.117", "H 1.232 -3.091 -1.168"], "the products' complex": ["Si -3.334 -0.018 -0.138", "Si -0.320 2.328 1.686", "O -0.189 -1.946 1.550", "O 2.231 -1.727 -1.390", "P 1.550 -0.365 -1.006", "O 0.182 -0.189 -1.576", "O 2.597 0.677 -1.504", "O 1.568 -0.252 0.568", "O 1.122 -3.710 -0.132", "O -1.954 -0.925 -0.210", "O 1.791 3.084 -1.986", "H -3.034 1.403 0.173", "H -4.075 -0.071 -1.424", "H -4.164 -0.602 0.940", "H -1.204 3.418 2.173", "H -0.857 1.028 2.148", "H -0.278 2.366 0.206", "H -0.422 -1.974 2.491", "H -0.990 -1.629 1.061", "H 1.560 3.204 -2.921", "H -1.180 -0.619 -0.767", "H 2.249 1.617 -1.691", "H 1.759 -4.276 0.331", "H 0.915 -0.861 1.037", "H 1.043 2.533 2.233", "H 0.633 -3.229 0.577", "H 1.831 -2.542 -0.926", "H 0.971 3.274 -1.501"]}, "run_times": ["search by a learned potential (OrbMol-v2) plus a model of solvation (28 atoms): 771 s on 32 vCPUs (AMD EPYC).", "convergence of saddles, with the descents to their ends, by B3LYP-D4 in C-PCM water, in PySCF, 5 runs (28 atoms): 681 to 1,941 s each on 8 vCPUs (AMD EPYC, Intel Xeon).", "relaxation of the lowest candidates by B3LYP-D4 in C-PCM water, in PySCF, 5 runs (20 to 28 atoms): 92 to 1,142 s each on 8 vCPUs (AMD EPYC, Intel Xeon).", "vibrations by B3LYP-D4 in C-PCM water, in PySCF, 5 runs (28 atoms): 469 to 687 s each on 32 vCPUs (AMD EPYC).", "def2-TZVPD single points in PySCF, in four functionals in SMD water, and in ωB97M-V also in C-PCM and a vacuum, 14 runs (3 to 28 atoms): 18 to 1,387 s each on 4 vCPUs (AMD EPYC, Intel Xeon).", "search by a learned potential (OrbMol-v2) plus a model of solvation, 4 runs (3 to 8 atoms): 10 to 21 s each on 4 vCPUs (AMD EPYC).", "relaxation of the lowest candidates by B3LYP-D4 in C-PCM water, in PySCF, 4 runs (3 to 8 atoms): 15 to 17 s each on 4 vCPUs (AMD EPYC).", "vibrations by B3LYP-D4 in C-PCM water, in PySCF, 4 runs (3 to 8 atoms): 7 to 44 s each on 4 vCPUs (AMD EPYC).", "search by a learned potential (OrbMol-v2) plus a model of solvation (20 atoms): 636 s on 16 vCPUs (Intel Xeon).", "vibrations by B3LYP-D4 in C-PCM water, in PySCF (20 atoms): 343 s on 16 vCPUs (AMD EPYC)."]}